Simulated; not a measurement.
{"material": "amorphous SmTaO₄ on GaN", "family": "amorphous insulators on GaN and silicon carbide", "design": {"channel": "GaN", "host": "Ta", "guest": "Sm", "share": 0.5, "nitrogen": 0}, "what": "one periodic stack of amorphous SmTaO₄ and GaN(0001), with two interfaces", "formula": "Ga120Sm17Ta17H18N120O77", "method": "Quenched from the melt with the learned potential PET-MAD, and partly relaxed in r²SCAN (our DFT code) with the channel's inner planes held. The barriers use this stack's line-up, HSE06 edges for the channel, and dielectric-dependent PBE0 edges for the vibrating glass. The channel is two mirrored halves, whose backs are capped with hydrogen and face each other across a gap.", "check_against_measurements": {"summary": "Barriers for holes were compared with 18 photoemission values from three groups, mostly of simple oxides on GaN. A change of insulator within one group's values was 0.63 eV off, against 1.03 eV for predicting no change, but among the metal oxides alone it was hardly better than predicting no change. Barriers for electrons failed the same check (1.6 eV off, no better than no change), and oxynitrides, the interface's own dipole and the other properties are unchecked.", "properties": {"barrier for holes": {"bar": "missed, with an error in a change of 0.63 eV, where 0.5 was allowed and predicting no change gives 1.03", "least_change_taken_as_resolved": "0.65 eV"}}, "failed": {"barrier for electrons": "an error in a change of 1.63 eV, against a bar of 0.50 and 1.60 for predicting no change"}}, "caveats": ["The learned potential treated Sm as Y. DFT has Sm with its 4f shell in the core, so the edges leave out any 4f levels.", "The hybrid's gaps of these glasses can miss those of real films by about 2 eV either way. Silica's is 9.9 eV against a measured 8.9 (Afanas'ev and Stesmans, 2000), and MgO's barriers on GaN are 2.3 eV for holes and 0.1 for electrons, against a measured 1.2 and 2.8 (Supardan and colleagues, 2019)."], "caution": "Some of these results are doubtful; see the notes after them.", "against_photoemission": "This very pair wasn't compared. In the check's Ta₂O₅ on GaN, the insulator's conduction edge over the channel's valence edge is 0.78 eV above one group's measured value, and the barrier for holes is 0.44 eV above one group's measured value. This design may miss by another amount.", "quench_ps": 13.8, "barriers_ev": {"electrons": 1.812, "holes": 0.787}, "r2scan_gap_at_one_k_point_ev": 2.411, "largest_force_left_ev_angstrom": 0.308, "structure_from_learned_potential": {"lattice_angstrom": [[9.567, 5.524, 0.0], [-9.567, 5.524, 0.0], [0.0, 0.0, 45.789]], "sites_fractional": [["Ga", 0.995, 0.4981, 0.6117], ["Ga", 0.1604, 0.831, 0.6103], ["Ga", 0.9952, 0.9982, 0.6133], ["Ga", 0.1589, 0.3321, 0.613], ["Ga", 0.3255, 0.6583, 0.6114], ["Ga", 0.3291, 0.1631, 0.6139], ["Ga", 0.4956, 0.4987, 0.6123], ["Ga", 0.6667, 0.8311, 0.6122], ["Ga", 0.4948, 0.9947, 0.6126], ["Ga", 0.6615, 0.3304, 0.6118], ["Ga", 0.8234, 0.6594, 0.6144], ["Ga", 0.8289, 0.1622, 0.6133], ["N", 0.1612, 0.6639, 0.5977], ["N", 0.3298, 0.9974, 0.5981], ["N", 0.1624, 0.1655, 0.5999], ["N", 0.3274, 0.4946, 0.5983], ["N", 0.4963, 0.8274, 0.5996], ["N", 0.4944, 0.3311, 0.599], ["N", 0.6636, 0.6641, 0.5983], ["N", 0.8308, 0.998, 0.5981], ["N", 0.6615, 0.1615, 0.5993], ["N", 0.8287, 0.4981, 0.5984], ["N", 0.991, 0.8286, 0.5999], ["N", 0.9915, 0.33, 0.5984], ["Ga", 0.1659, 0.6661, 0.5554], ["Ga", 0.3335, 0.0004, 0.5559], ["Ga", 0.1664, 0.1667, 0.5567], ["Ga", 0.3327, 0.4991, 0.5559], ["Ga", 0.4999, 0.8327, 0.5563], ["Ga", 0.499, 0.333, 0.5563], ["Ga", 0.6668, 0.6664, 0.556], ["Ga", 0.8333, 1.0, 0.556], ["Ga", 0.6665, 0.1659, 0.5563], ["Ga", 0.8329, 0.5003, 0.556], ["Ga", 0.9978, 0.8325, 0.5564], ["Ga", 0.9987, 0.3327, 0.556], ["N", 0.0, 0.5, 0.5421], ["N", 0.1667, 0.8333, 0.5421], ["N", 0.0, 0.0, 0.5421], ["N", 0.1667, 0.3333, 0.5421], ["N", 0.3333, 0.6667, 0.5421], ["N", 0.3333, 0.1667, 0.5421], ["N", 0.5, 0.5, 0.5421], ["N", 0.6667, 0.8333, 0.5421], ["N", 0.5, 0.0, 0.5421], ["N", 0.6667, 0.3333, 0.5421], ["N", 0.8333, 0.6667, 0.5421], ["N", 0.8333, 0.1667, 0.5421], ["Ga", 0.0, 0.5, 0.4993], ["Ga", 0.1667, 0.8333, 0.4993], ["Ga", 0.0, 0.0, 0.4993], ["Ga", 0.1667, 0.3333, 0.4993], ["Ga", 0.3333, 0.6667, 0.4993], ["Ga", 0.3333, 0.1667, 0.4993], ["Ga", 0.5, 0.5, 0.4993], ["Ga", 0.6667, 0.8333, 0.4993], ["Ga", 0.5, 0.0, 0.4993], ["Ga", 0.6667, 0.3333, 0.4993], ["Ga", 0.8333, 0.6667, 0.4993], ["Ga", 0.8333, 0.1667, 0.4993], ["N", 0.1667, 0.6667, 0.4853], ["N", 0.3333, 1.0, 0.4853], ["N", 0.1667, 0.1667, 0.4853], ["N", 0.3333, 0.5, 0.4853], ["N", 0.5, 0.8333, 0.4853], ["N", 0.5, 0.3333, 0.4853], ["N", 0.6667, 0.6667, 0.4853], ["N", 0.8333, 1.0, 0.4853], ["N", 0.6667, 0.1667, 0.4853], ["N", 0.8333, 0.5, 0.4853], ["N", 0.0, 0.8333, 0.4853], ["N", 1.0, 0.3333, 0.4853], ["Ga", 0.1667, 0.6667, 0.4426], ["Ga", 0.3333, 1.0, 0.4426], ["Ga", 0.1667, 0.1667, 0.4426], ["Ga", 0.3333, 0.5, 0.4426], ["Ga", 0.5, 0.8333, 0.4426], ["Ga", 0.5, 0.3333, 0.4426], ["Ga", 0.6667, 0.6667, 0.4426], ["Ga", 0.8333, 1.0, 0.4426], ["Ga", 0.6667, 0.1667, 0.4426], ["Ga", 0.8333, 0.5, 0.4426], ["Ga", 0.0, 0.8333, 0.4426], ["Ga", 1.0, 0.3333, 0.4426], ["N", 0.0, 0.5, 0.4286], ["N", 0.1667, 0.8333, 0.4286], ["N", 0.0, 0.0, 0.4286], ["N", 0.1667, 0.3333, 0.4286], ["N", 0.3333, 0.6667, 0.4286], ["N", 0.3333, 0.1667, 0.4286], ["N", 0.5, 0.5, 0.4286], ["N", 0.6667, 0.8333, 0.4286], ["N", 0.5, 0.0, 0.4286], ["N", 0.6667, 0.3333, 0.4286], ["N", 0.8333, 0.6667, 0.4286], ["N", 0.8333, 0.1667, 0.4286], ["Ga", 0.0, 0.5, 0.3859], ["Ga", 0.1667, 0.8333, 0.3859], ["Ga", 0.0, 0.0, 0.3859], ["Ga", 0.1667, 0.3333, 0.3859], ["Ga", 0.3333, 0.6667, 0.3859], ["Ga", 0.3333, 0.1667, 0.3859], ["Ga", 0.5, 0.5, 0.3859], ["Ga", 0.6667, 0.8333, 0.3859], ["Ga", 0.5, 0.0, 0.3859], ["Ga", 0.6667, 0.3333, 0.3859], ["Ga", 0.8333, 0.6667, 0.3859], ["Ga", 0.8333, 0.1667, 0.3859], ["N", 0.1667, 0.6667, 0.3719], ["N", 0.3333, 1.0, 0.3719], ["N", 0.1667, 0.1667, 0.3719], ["N", 0.3333, 0.5, 0.3719], ["N", 0.5, 0.8333, 0.3719], ["N", 0.5, 0.3333, 0.3719], ["N", 0.6667, 0.6667, 0.3719], ["N", 0.8333, 1.0, 0.3719], ["N", 0.6667, 0.1667, 0.3719], ["N", 0.8333, 0.5, 0.3719], ["N", 0.0, 0.8333, 0.3719], ["N", 1.0, 0.3333, 0.3719], ["H", 0.3333, 1.0, 0.3496], ["H", 0.1667, 0.1667, 0.3496], ["H", 0.3333, 0.5, 0.3496], ["H", 0.5, 0.8333, 0.3496], ["H", 0.6667, 0.6667, 0.3496], ["H", 0.6667, 0.1667, 0.3496], ["H", 0.8333, 0.5, 0.3496], ["H", 0.0, 0.8333, 0.3496], ["H", 1.0, 0.3333, 0.3496], ["Ga", 0.0036, 0.501, 0.9988], ["Ga", 0.1691, 0.8386, 0.0018], ["Ga", 0.0071, 0.0055, 0.9989], ["Ga", 0.1728, 0.3381, 0.0012], ["Ga", 0.3381, 0.6697, 0.999], ["Ga", 0.3392, 0.1711, 0.0019], ["Ga", 0.5043, 0.502, 0.0006], ["Ga", 0.6734, 0.8396, 0.9975], ["Ga", 0.5034, 0.0051, 0.9987], ["Ga", 0.671, 0.3399, 0.0021], ["Ga", 0.8427, 0.6712, 0.0017], ["Ga", 0.8323, 0.1652, 0.9997], ["N", 0.1697, 0.668, 0.0127], ["N", 0.338, 0.0016, 0.0145], ["N", 0.1714, 0.1711, 0.0142], ["N", 0.3388, 0.5057, 0.0146], ["N", 0.5043, 0.8379, 0.012], ["N", 0.5038, 0.3384, 0.0155], ["N", 0.6721, 0.6706, 0.0127], ["N", 0.8388, 0.0027, 0.0138], ["N", 0.668, 0.1694, 0.0141], ["N", 0.8409, 0.5032, 0.0144], ["N", 0.0048, 0.8401, 0.0155], ["N", 0.0016, 0.3353, 0.013], ["Ga", 0.1671, 0.6663, 0.0562], ["Ga", 0.3346, 0.0001, 0.057], ["Ga", 0.1666, 0.1666, 0.0567], ["Ga", 0.3342, 0.5009, 0.0568], ["Ga", 0.501, 0.8342, 0.0557], ["Ga", 0.5003, 0.3342, 0.0575], ["Ga", 0.6673, 0.6677, 0.0561], ["Ga", 0.8342, 0.0, 0.0562], ["Ga", 0.6667, 0.1664, 0.0566], ["Ga", 0.8348, 0.5005, 0.057], ["Ga", 0.0007, 0.8349, 0.0573], ["Ga", 0.9998, 0.3335, 0.0563], ["N", 0.0, 0.5, 0.0707], ["N", 0.1667, 0.8333, 0.0707], ["N", 0.0, 0.0, 0.0707], ["N", 0.1667, 0.3333, 0.0707], ["N", 0.3333, 0.6667, 0.0707], ["N", 0.3333, 0.1667, 0.0707], ["N", 0.5, 0.5, 0.0707], ["N", 0.6667, 0.8333, 0.0707], ["N", 0.5, 0.0, 0.0707], ["N", 0.6667, 0.3333, 0.0707], ["N", 0.8333, 0.6667, 0.0707], ["N", 0.8333, 0.1667, 0.0707], ["Ga", 0.0, 0.5, 0.1134], ["Ga", 0.1667, 0.8333, 0.1134], ["Ga", 0.0, 0.0, 0.1134], ["Ga", 0.1667, 0.3333, 0.1134], ["Ga", 0.3333, 0.6667, 0.1134], ["Ga", 0.3333, 0.1667, 0.1134], ["Ga", 0.5, 0.5, 0.1134], ["Ga", 0.6667, 0.8333, 0.1134], ["Ga", 0.5, 0.0, 0.1134], ["Ga", 0.6667, 0.3333, 0.1134], ["Ga", 0.8333, 0.6667, 0.1134], ["Ga", 0.8333, 0.1667, 0.1134], ["N", 0.1667, 0.6667, 0.1274], ["N", 0.3333, 1.0, 0.1274], ["N", 0.1667, 0.1667, 0.1274], ["N", 0.3333, 0.5, 0.1274], ["N", 0.5, 0.8333, 0.1274], ["N", 0.5, 0.3333, 0.1274], ["N", 0.6667, 0.6667, 0.1274], ["N", 0.8333, 1.0, 0.1274], ["N", 0.6667, 0.1667, 0.1274], ["N", 0.8333, 0.5, 0.1274], ["N", 0.0, 0.8333, 0.1274], ["N", 1.0, 0.3333, 0.1274], ["Ga", 0.1667, 0.6667, 0.1702], ["Ga", 0.3333, 1.0, 0.1702], ["Ga", 0.1667, 0.1667, 0.1702], ["Ga", 0.3333, 0.5, 0.1702], ["Ga", 0.5, 0.8333, 0.1702], ["Ga", 0.5, 0.3333, 0.1702], ["Ga", 0.6667, 0.6667, 0.1702], ["Ga", 0.8333, 1.0, 0.1702], ["Ga", 0.6667, 0.1667, 0.1702], ["Ga", 0.8333, 0.5, 0.1702], ["Ga", 0.0, 0.8333, 0.1702], ["Ga", 1.0, 0.3333, 0.1702], ["N", 0.0, 0.5, 0.1841], ["N", 0.1667, 0.8333, 0.1841], ["N", 0.0, 0.0, 0.1841], ["N", 0.1667, 0.3333, 0.1841], ["N", 0.3333, 0.6667, 0.1841], ["N", 0.3333, 0.1667, 0.1841], ["N", 0.5, 0.5, 0.1841], ["N", 0.6667, 0.8333, 0.1841], ["N", 0.5, 0.0, 0.1841], ["N", 0.6667, 0.3333, 0.1841], ["N", 0.8333, 0.6667, 0.1841], ["N", 0.8333, 0.1667, 0.1841], ["Ga", 0.0, 0.5, 0.2269], ["Ga", 0.1667, 0.8333, 0.2269], ["Ga", 0.0, 0.0, 0.2269], ["Ga", 0.1667, 0.3333, 0.2269], ["Ga", 0.3333, 0.6667, 0.2269], ["Ga", 0.3333, 0.1667, 0.2269], ["Ga", 0.5, 0.5, 0.2269], ["Ga", 0.6667, 0.8333, 0.2269], ["Ga", 0.5, 0.0, 0.2269], ["Ga", 0.6667, 0.3333, 0.2269], ["Ga", 0.8333, 0.6667, 0.2269], ["Ga", 0.8333, 0.1667, 0.2269], ["N", 0.1667, 0.6667, 0.2409], ["N", 0.3333, 1.0, 0.2409], ["N", 0.1667, 0.1667, 0.2409], ["N", 0.3333, 0.5, 0.2409], ["N", 0.5, 0.8333, 0.2409], ["N", 0.5, 0.3333, 0.2409], ["N", 0.6667, 0.6667, 0.2409], ["N", 0.8333, 1.0, 0.2409], ["N", 0.6667, 0.1667, 0.2409], ["N", 0.8333, 0.5, 0.2409], ["N", 0.0, 0.8333, 0.2409], ["N", 1.0, 0.3333, 0.2409], ["H", 0.3333, 1.0, 0.2631], ["H", 0.1667, 0.1667, 0.2631], ["H", 0.3333, 0.5, 0.2631], ["H", 0.5, 0.8333, 0.2631], ["H", 0.6667, 0.6667, 0.2631], ["H", 0.6667, 0.1667, 0.2631], ["H", 0.8333, 0.5, 0.2631], ["H", 0.0, 0.8333, 0.2631], ["H", 1.0, 0.3333, 0.2631], ["Ta", 0.0355, 0.6799, 0.9374], ["O", 0.7554, 0.9234, 0.7583], ["O", 0.7051, 0.3359, 0.7045], ["O", 0.0186, 0.0158, 0.7736], ["Ta", 0.0368, 0.5665, 0.7995], ["O", 0.5024, 0.54, 0.6512], ["O", 0.7257, 0.0652, 0.7074], ["O", 0.8613, 0.5173, 0.7837], ["Ta", 0.5415, 0.2044, 0.9397], ["Ta", 0.1436, 0.4839, 0.6808], ["Ta", 0.2415, 0.0376, 0.8198], ["O", 0.4722, 0.9702, 0.6534], ["O", 0.0033, 0.6723, 0.8286], ["Sm", 0.3716, 0.3904, 0.7317], ["Sm", 0.5059, 0.1054, 0.7786], ["O", 0.1971, 0.3785, 0.9091], ["O", 0.4409, 0.5791, 0.9018], ["O", 0.3528, 0.2103, 0.7111], ["Ta", 0.8433, 0.0011, 0.6778], ["O", 0.8852, 0.5936, 0.709], ["O", 0.5863, 0.5352, 0.7117], ["O", 0.8143, 0.7621, 0.8539], ["O", 0.0487, 0.4117, 0.8072], ["O", 0.7073, 0.262, 0.847], ["Sm", 0.7277, 0.4897, 0.7434], ["O", 0.6251, 0.4843, 0.8237], ["O", 0.1079, 0.2672, 0.8544], ["O", 0.1826, 0.36, 0.9611], ["O", 0.9848, 0.5098, 0.6529], ["O", 0.6646, 0.2128, 0.9112], ["O", 0.6611, 0.3573, 0.9623], ["O", 0.241, 0.2127, 0.8068], ["Sm", 0.1624, 0.0428, 0.6895], ["O", 0.9634, 0.3784, 0.7017], ["O", 0.6417, 0.519, 0.8867], ["O", 0.3949, 0.3743, 0.8555], ["O", 0.2836, 0.6494, 0.6513], ["O", 0.7173, 0.8377, 0.9001], ["O", 0.8437, 0.0851, 0.8303], ["Sm", 0.5727, 0.8521, 0.7342], ["O", 0.6921, 0.2534, 0.7547], ["O", 0.6675, 0.3305, 0.6517], ["Sm", 0.99, 0.302, 0.9334], ["Sm", 0.8135, 0.6702, 0.8105], ["O", 0.2602, 0.6839, 0.807], ["O", 0.0282, 0.0053, 0.9589], ["O", 0.0135, 0.5093, 0.9546], ["Ta", 0.8179, 0.2397, 0.7273], ["O", 0.238, 0.575, 0.8617], ["O", 0.491, 0.7307, 0.6927], ["O", 0.9199, 0.2237, 0.7559], ["Ta", 0.6812, 0.087, 0.8426], ["O", 0.4825, 0.4919, 0.9599], ["O", 0.8292, 0.1294, 0.6529], ["Sm", 0.6781, 0.0081, 0.9239], ["O", 0.2705, 0.9238, 0.8477], ["O", 0.4268, 0.6394, 0.7537], ["O", 0.8219, 0.7176, 0.7625], ["Sm", 0.2075, 0.024, 0.9314], ["O", 0.8237, 0.1624, 0.96], ["Sm", 0.9522, 0.0482, 0.8682], ["Ta", 0.9051, 0.9016, 0.7447], ["O", 0.6933, 0.8578, 0.9578], ["O", 0.2013, 0.6782, 0.7008], ["O", 0.5809, 0.9716, 0.8737], ["O", 0.9098, 0.6699, 0.9089], ["O", 0.5469, 0.9936, 0.8138], ["O", 0.3221, 0.9548, 0.6997], ["Ta", 0.3511, 0.5101, 0.9387], ["O", 0.2038, 0.3732, 0.764], ["O", 0.0666, 0.8891, 0.7255], ["O", 0.2602, 0.9678, 0.7843], ["O", 0.9917, 0.0012, 0.6544], ["O", 0.4429, 0.1928, 0.823], ["Ta", 0.6379, 0.6797, 0.8752], ["O", 0.7902, 0.6185, 0.6551], ["O", 0.4138, 0.1872, 0.908], ["O", 0.1652, 0.8404, 0.9612], ["Sm", 0.2126, 0.8245, 0.7406], ["O", 0.3626, 0.1659, 0.9627], ["Ta", 0.6057, 0.6645, 0.6811], ["O", 0.7049, 0.8353, 0.6523], ["Sm", 0.4986, 0.175, 0.6824], ["O", 0.4998, 0.3743, 0.7706], ["O", 0.2544, 0.4503, 0.7036], ["O", 0.3716, 0.5044, 0.8085], ["Sm", 0.8537, 0.8316, 0.9349], ["O", 0.3302, 0.1483, 0.6533], ["Sm", 0.5604, 0.3138, 0.8704], ["Ta", 0.8276, 0.4874, 0.6757], ["O", 0.7634, 0.8259, 0.7043], ["O", 0.0632, 0.9723, 0.8364], ["Sm", 0.0322, 0.2016, 0.7949], ["O", 0.3444, 0.6551, 0.9576], ["O", 0.888, 0.6857, 0.9625], ["O", 0.9798, 0.0655, 0.7086], ["O", 0.1725, 0.7862, 0.9084], ["Sm", 0.3824, 0.7876, 0.846], ["Ta", 0.3016, 0.8191, 0.6711], ["Ta", 0.2805, 0.5549, 0.7788], ["O", 0.1356, 0.3626, 0.6514], ["Sm", 0.0458, 0.7982, 0.8702], ["O", 0.0369, 0.9576, 0.8996], ["Ta", 0.4377, 0.3746, 0.8102], ["Ta", 0.2604, 0.4244, 0.8696], ["O", 0.5199, 0.0348, 0.9569], ["O", 0.1634, 0.8324, 0.6514], ["O", 0.1317, 0.6074, 0.7617], ["O", 0.8814, 0.1329, 0.9028], ["O", 0.4445, 0.9356, 0.7494], ["O", 0.5329, 0.7081, 0.8475]]}, "structure_after_r2scan": {"lattice_angstrom": [[9.567, 5.524, 0.0], [-9.567, 5.524, 0.0], [0.0, 0.0, 45.789]], "sites_fractional": [["Ga", 0.9958, 0.4997, 0.6108], ["Ga", 0.1639, 0.8313, 0.6112], ["Ga", 0.9945, 0.9974, 0.6126], ["Ga", 0.1596, 0.3313, 0.6126], ["Ga", 0.3251, 0.6575, 0.6109], ["Ga", 0.3309, 0.1641, 0.6134], ["Ga", 0.497, 0.5016, 0.6128], ["Ga", 0.6664, 0.8311, 0.6123], ["Ga", 0.4954, 0.9945, 0.6125], ["Ga", 0.6642, 0.332, 0.6118], ["Ga", 0.8265, 0.6594, 0.614], ["Ga", 0.8301, 0.1636, 0.6128], ["N", 0.1629, 0.665, 0.5973], ["N", 0.3315, 0.998, 0.598], ["N", 0.1627, 0.1648, 0.5996], ["N", 0.3283, 0.4943, 0.5981], ["N", 0.4963, 0.8269, 0.5994], ["N", 0.4969, 0.3341, 0.5994], ["N", 0.6655, 0.6655, 0.5986], ["N", 0.83, 0.9977, 0.598], ["N", 0.6621, 0.1619, 0.5992], ["N", 0.8293, 0.4979, 0.5976], ["N", 0.9943, 0.8292, 0.5999], ["N", 0.9932, 0.3309, 0.5982], ["Ga", 0.1661, 0.6666, 0.5553], ["Ga", 0.3335, 0.0001, 0.5559], ["Ga", 0.1664, 0.1666, 0.5566], ["Ga", 0.3328, 0.4989, 0.5558], ["Ga", 0.4999, 0.8327, 0.5563], ["Ga", 0.4995, 0.3337, 0.5565], ["Ga", 0.667, 0.6665, 0.5562], ["Ga", 0.8331, 0.9999, 0.5559], ["Ga", 0.6664, 0.1661, 0.5564], ["Ga", 0.8328, 0.5002, 0.5557], ["Ga", 0.9987, 0.8324, 0.5566], ["Ga", 0.999, 0.3328, 0.5559], ["N", 0.0, 0.5, 0.5421], ["N", 0.1667, 0.8333, 0.5421], ["N", 0.0, 0.0, 0.5421], ["N", 0.1667, 0.3333, 0.5421], ["N", 0.3333, 0.6667, 0.5421], ["N", 0.3333, 0.1667, 0.5421], ["N", 0.5, 0.5, 0.5421], ["N", 0.6667, 0.8333, 0.5421], ["N", 0.5, 0.0, 0.5421], ["N", 0.6667, 0.3333, 0.5421], ["N", 0.8333, 0.6667, 0.5421], ["N", 0.8333, 0.1667, 0.5421], ["Ga", 0.0, 0.5, 0.4993], ["Ga", 0.1667, 0.8333, 0.4993], ["Ga", 0.0, 0.0, 0.4993], ["Ga", 0.1667, 0.3333, 0.4993], ["Ga", 0.3333, 0.6667, 0.4993], ["Ga", 0.3333, 0.1667, 0.4993], ["Ga", 0.5, 0.5, 0.4993], ["Ga", 0.6667, 0.8333, 0.4993], ["Ga", 0.5, 0.0, 0.4993], ["Ga", 0.6667, 0.3333, 0.4993], ["Ga", 0.8333, 0.6667, 0.4993], ["Ga", 0.8333, 0.1667, 0.4993], ["N", 0.1667, 0.6667, 0.4853], ["N", 0.3333, 1.0, 0.4853], ["N", 0.1667, 0.1667, 0.4853], ["N", 0.3333, 0.5, 0.4853], ["N", 0.5, 0.8333, 0.4853], ["N", 0.5, 0.3333, 0.4853], ["N", 0.6667, 0.6667, 0.4853], ["N", 0.8333, 1.0, 0.4853], ["N", 0.6667, 0.1667, 0.4853], ["N", 0.8333, 0.5, 0.4853], ["N", 0.0, 0.8333, 0.4853], ["N", 1.0, 0.3333, 0.4853], ["Ga", 0.1667, 0.6667, 0.4426], ["Ga", 0.3333, 1.0, 0.4426], ["Ga", 0.1667, 0.1667, 0.4426], ["Ga", 0.3333, 0.5, 0.4426], ["Ga", 0.5, 0.8333, 0.4426], ["Ga", 0.5, 0.3333, 0.4426], ["Ga", 0.6667, 0.6667, 0.4426], ["Ga", 0.8333, 1.0, 0.4426], ["Ga", 0.6667, 0.1667, 0.4426], ["Ga", 0.8333, 0.5, 0.4426], ["Ga", 0.0, 0.8333, 0.4426], ["Ga", 1.0, 0.3333, 0.4426], ["N", 0.0, 0.5, 0.4286], ["N", 0.1667, 0.8333, 0.4286], ["N", 0.0, 0.0, 0.4286], ["N", 0.1667, 0.3333, 0.4286], ["N", 0.3333, 0.6667, 0.4286], ["N", 0.3333, 0.1667, 0.4286], ["N", 0.5, 0.5, 0.4286], ["N", 0.6667, 0.8333, 0.4286], ["N", 0.5, 0.0, 0.4286], ["N", 0.6667, 0.3333, 0.4286], ["N", 0.8333, 0.6667, 0.4286], ["N", 0.8333, 0.1667, 0.4286], ["Ga", 0.0, 0.5, 0.3859], ["Ga", 0.1667, 0.8333, 0.3859], ["Ga", 0.0, 0.0, 0.3859], ["Ga", 0.1667, 0.3333, 0.3859], ["Ga", 0.3333, 0.6667, 0.3859], ["Ga", 0.3333, 0.1667, 0.3859], ["Ga", 0.5, 0.5, 0.3859], ["Ga", 0.6667, 0.8333, 0.3859], ["Ga", 0.5, 0.0, 0.3859], ["Ga", 0.6667, 0.3333, 0.3859], ["Ga", 0.8333, 0.6667, 0.3859], ["Ga", 0.8333, 0.1667, 0.3859], ["N", 0.1667, 0.6667, 0.3719], ["N", 0.3333, 1.0, 0.3719], ["N", 0.1667, 0.1667, 0.3719], ["N", 0.3333, 0.5, 0.3719], ["N", 0.5, 0.8333, 0.3719], ["N", 0.5, 0.3333, 0.3719], ["N", 0.6667, 0.6667, 0.3719], ["N", 0.8333, 1.0, 0.3719], ["N", 0.6667, 0.1667, 0.3719], ["N", 0.8333, 0.5, 0.3719], ["N", 0.0, 0.8333, 0.3719], ["N", 1.0, 0.3333, 0.3719], ["H", 0.3333, 1.0, 0.3496], ["H", 0.1667, 0.1667, 0.3496], ["H", 0.3333, 0.5, 0.3496], ["H", 0.5, 0.8333, 0.3496], ["H", 0.6667, 0.6667, 0.3496], ["H", 0.6667, 0.1667, 0.3496], ["H", 0.8333, 0.5, 0.3496], ["H", 0.0, 0.8333, 0.3496], ["H", 1.0, 0.3333, 0.3496], ["Ga", 0.0043, 0.501, 0.9992], ["Ga", 0.17, 0.8403, 0.0007], ["Ga", 0.0052, 0.006, 0.9997], ["Ga", 0.1738, 0.3385, 0.0002], ["Ga", 0.3376, 0.6686, 0.9987], ["Ga", 0.3405, 0.173, 0.0029], ["Ga", 0.5055, 0.5027, 0.0005], ["Ga", 0.6724, 0.8397, 0.9982], ["Ga", 0.5043, 0.0061, 0.9995], ["Ga", 0.6722, 0.3409, 0.0027], ["Ga", 0.8453, 0.6709, 0.0025], ["Ga", 0.8349, 0.1676, 0.9991], ["N", 0.1705, 0.6701, 0.0125], ["N", 0.338, 0.0021, 0.0145], ["N", 0.1715, 0.1719, 0.0143], ["N", 0.3396, 0.5056, 0.0144], ["N", 0.503, 0.8373, 0.0123], ["N", 0.5057, 0.3403, 0.016], ["N", 0.6739, 0.6712, 0.0128], ["N", 0.8376, 0.0038, 0.0141], ["N", 0.6699, 0.1704, 0.0142], ["N", 0.8421, 0.5025, 0.0151], ["N", 0.0075, 0.842, 0.0156], ["N", 0.0041, 0.3362, 0.0131], ["Ga", 0.1671, 0.6668, 0.056], ["Ga", 0.3341, 0.9997, 0.0569], ["Ga", 0.1665, 0.1671, 0.0567], ["Ga", 0.334, 0.5007, 0.0567], ["Ga", 0.5005, 0.8339, 0.0558], ["Ga", 0.5006, 0.3347, 0.0577], ["Ga", 0.6673, 0.6676, 0.0561], ["Ga", 0.834, 0.0004, 0.0563], ["Ga", 0.6672, 0.1666, 0.0566], ["Ga", 0.835, 0.5003, 0.0574], ["Ga", 0.0014, 0.8354, 0.0573], ["Ga", 0.0002, 0.3335, 0.0561], ["N", 0.0, 0.5, 0.0707], ["N", 0.1667, 0.8333, 0.0707], ["N", 0.0, 0.0, 0.0707], ["N", 0.1667, 0.3333, 0.0707], ["N", 0.3333, 0.6667, 0.0707], ["N", 0.3333, 0.1667, 0.0707], ["N", 0.5, 0.5, 0.0707], ["N", 0.6667, 0.8333, 0.0707], ["N", 0.5, 0.0, 0.0707], ["N", 0.6667, 0.3333, 0.0707], ["N", 0.8333, 0.6667, 0.0707], ["N", 0.8333, 0.1667, 0.0707], ["Ga", 0.0, 0.5, 0.1134], ["Ga", 0.1667, 0.8333, 0.1134], ["Ga", 0.0, 0.0, 0.1134], ["Ga", 0.1667, 0.3333, 0.1134], ["Ga", 0.3333, 0.6667, 0.1134], ["Ga", 0.3333, 0.1667, 0.1134], ["Ga", 0.5, 0.5, 0.1134], ["Ga", 0.6667, 0.8333, 0.1134], ["Ga", 0.5, 0.0, 0.1134], ["Ga", 0.6667, 0.3333, 0.1134], ["Ga", 0.8333, 0.6667, 0.1134], ["Ga", 0.8333, 0.1667, 0.1134], ["N", 0.1667, 0.6667, 0.1274], ["N", 0.3333, 1.0, 0.1274], ["N", 0.1667, 0.1667, 0.1274], ["N", 0.3333, 0.5, 0.1274], ["N", 0.5, 0.8333, 0.1274], ["N", 0.5, 0.3333, 0.1274], ["N", 0.6667, 0.6667, 0.1274], ["N", 0.8333, 1.0, 0.1274], ["N", 0.6667, 0.1667, 0.1274], ["N", 0.8333, 0.5, 0.1274], ["N", 0.0, 0.8333, 0.1274], ["N", 1.0, 0.3333, 0.1274], ["Ga", 0.1667, 0.6667, 0.1702], ["Ga", 0.3333, 1.0, 0.1702], ["Ga", 0.1667, 0.1667, 0.1702], ["Ga", 0.3333, 0.5, 0.1702], ["Ga", 0.5, 0.8333, 0.1702], ["Ga", 0.5, 0.3333, 0.1702], ["Ga", 0.6667, 0.6667, 0.1702], ["Ga", 0.8333, 1.0, 0.1702], ["Ga", 0.6667, 0.1667, 0.1702], ["Ga", 0.8333, 0.5, 0.1702], ["Ga", 0.0, 0.8333, 0.1702], ["Ga", 1.0, 0.3333, 0.1702], ["N", 0.0, 0.5, 0.1841], ["N", 0.1667, 0.8333, 0.1841], ["N", 0.0, 0.0, 0.1841], ["N", 0.1667, 0.3333, 0.1841], ["N", 0.3333, 0.6667, 0.1841], ["N", 0.3333, 0.1667, 0.1841], ["N", 0.5, 0.5, 0.1841], ["N", 0.6667, 0.8333, 0.1841], ["N", 0.5, 0.0, 0.1841], ["N", 0.6667, 0.3333, 0.1841], ["N", 0.8333, 0.6667, 0.1841], ["N", 0.8333, 0.1667, 0.1841], ["Ga", 0.0, 0.5, 0.2269], ["Ga", 0.1667, 0.8333, 0.2269], ["Ga", 0.0, 0.0, 0.2269], ["Ga", 0.1667, 0.3333, 0.2269], ["Ga", 0.3333, 0.6667, 0.2269], ["Ga", 0.3333, 0.1667, 0.2269], ["Ga", 0.5, 0.5, 0.2269], ["Ga", 0.6667, 0.8333, 0.2269], ["Ga", 0.5, 0.0, 0.2269], ["Ga", 0.6667, 0.3333, 0.2269], ["Ga", 0.8333, 0.6667, 0.2269], ["Ga", 0.8333, 0.1667, 0.2269], ["N", 0.1667, 0.6667, 0.2409], ["N", 0.3333, 1.0, 0.2409], ["N", 0.1667, 0.1667, 0.2409], ["N", 0.3333, 0.5, 0.2409], ["N", 0.5, 0.8333, 0.2409], ["N", 0.5, 0.3333, 0.2409], ["N", 0.6667, 0.6667, 0.2409], ["N", 0.8333, 1.0, 0.2409], ["N", 0.6667, 0.1667, 0.2409], ["N", 0.8333, 0.5, 0.2409], ["N", 0.0, 0.8333, 0.2409], ["N", 1.0, 0.3333, 0.2409], ["H", 0.3333, 1.0, 0.2631], ["H", 0.1667, 0.1667, 0.2631], ["H", 0.3333, 0.5, 0.2631], ["H", 0.5, 0.8333, 0.2631], ["H", 0.6667, 0.6667, 0.2631], ["H", 0.6667, 0.1667, 0.2631], ["H", 0.8333, 0.5, 0.2631], ["H", 0.0, 0.8333, 0.2631], ["H", 1.0, 0.3333, 0.2631], ["Ta", 0.0466, 0.676, 0.938], ["O", 0.7969, 0.9879, 0.7581], ["O", 0.7003, 0.3407, 0.7057], ["O", 0.9924, 0.9563, 0.7789], ["Ta", 0.025, 0.5545, 0.8019], ["O", 0.4981, 0.5509, 0.6515], ["O", 0.7262, 0.0726, 0.7062], ["O", 0.9013, 0.5826, 0.7769], ["Ta", 0.5418, 0.2083, 0.9413], ["Ta", 0.1361, 0.4803, 0.6788], ["Ta", 0.2229, 0.0233, 0.8193], ["O", 0.4772, 0.9668, 0.6531], ["O", 0.9634, 0.6321, 0.8317], ["Sm", 0.3553, 0.3736, 0.7314], ["Sm", 0.4958, 0.1178, 0.7772], ["O", 0.228, 0.3649, 0.9069], ["O", 0.4587, 0.6152, 0.9047], ["O", 0.3443, 0.1922, 0.7112], ["Ta", 0.8374, 0.0036, 0.6774], ["O", 0.8784, 0.5986, 0.7083], ["O", 0.5667, 0.5448, 0.712], ["O", 0.7978, 0.7618, 0.8537], ["O", 0.9907, 0.3783, 0.8071], ["O", 0.7002, 0.2464, 0.8433], ["Sm", 0.7201, 0.4957, 0.7441], ["O", 0.6089, 0.5083, 0.8155], ["O", 0.0847, 0.239, 0.8535], ["O", 0.1876, 0.3556, 0.9601], ["O", 0.99, 0.5162, 0.6511], ["O", 0.6622, 0.2197, 0.9112], ["O", 0.666, 0.3617, 0.963], ["O", 0.2173, 0.1886, 0.8063], ["Sm", 0.1564, 0.0211, 0.6865], ["O", 0.9457, 0.3851, 0.6968], ["O", 0.6351, 0.5202, 0.8852], ["O", 0.39, 0.3509, 0.8561], ["O", 0.2817, 0.6404, 0.6508], ["O", 0.7175, 0.8412, 0.8985], ["O", 0.8163, 0.0545, 0.8273], ["Sm", 0.5815, 0.8547, 0.7407], ["O", 0.7064, 0.261, 0.7567], ["O", 0.675, 0.3321, 0.6517], ["Sm", 0.9992, 0.3059, 0.9302], ["Sm", 0.8358, 0.7211, 0.8071], ["O", 0.2267, 0.6562, 0.8142], ["O", 0.016, 0.0027, 0.9597], ["O", 0.019, 0.5076, 0.9562], ["Ta", 0.8173, 0.2484, 0.7258], ["O", 0.2044, 0.5413, 0.8677], ["O", 0.4734, 0.7495, 0.6945], ["O", 0.9534, 0.2596, 0.7486], ["Ta", 0.6601, 0.0667, 0.8398], ["O", 0.4898, 0.4973, 0.9597], ["O", 0.8307, 0.1339, 0.6524], ["Sm", 0.6713, 0.0043, 0.9239], ["O", 0.2612, 0.9236, 0.8498], ["O", 0.4406, 0.6437, 0.7647], ["O", 0.7686, 0.7201, 0.7575], ["Sm", 0.2023, 0.0403, 0.9315], ["O", 0.8321, 0.1691, 0.9595], ["Sm", 0.9179, 0.0107, 0.8675], ["Ta", 0.9012, 0.8998, 0.7431], ["O", 0.6838, 0.8525, 0.9586], ["O", 0.1878, 0.6667, 0.6996], ["O", 0.5654, 0.9665, 0.8734], ["O", 0.9095, 0.6518, 0.9113], ["O", 0.528, 0.9851, 0.8111], ["O", 0.3193, 0.9417, 0.7005], ["Ta", 0.3579, 0.5111, 0.9378], ["O", 0.2102, 0.3694, 0.7682], ["O", 0.055, 0.8804, 0.7269], ["O", 0.2461, 0.9476, 0.7854], ["O", 0.9793, 0.9935, 0.6534], ["O", 0.4322, 0.1889, 0.8228], ["Ta", 0.6205, 0.6757, 0.8748], ["O", 0.7994, 0.6182, 0.6537], ["O", 0.4141, 0.1891, 0.9094], ["O", 0.1721, 0.8481, 0.9594], ["Sm", 0.2008, 0.8037, 0.7417], ["O", 0.3681, 0.1778, 0.9639], ["Ta", 0.5829, 0.6741, 0.6824], ["O", 0.6929, 0.8376, 0.6532], ["Sm", 0.502, 0.1658, 0.6825], ["O", 0.4729, 0.336, 0.7711], ["O", 0.2353, 0.447, 0.7054], ["O", 0.318, 0.4645, 0.8191], ["Sm", 0.8415, 0.8134, 0.9358], ["O", 0.3347, 0.1507, 0.6525], ["Sm", 0.5638, 0.3027, 0.8718], ["Ta", 0.8316, 0.4877, 0.6755], ["O", 0.7462, 0.83, 0.7054], ["O", 0.0391, 0.9344, 0.8344], ["Sm", 0.9956, 0.1735, 0.7904], ["O", 0.3355, 0.6455, 0.958], ["O", 0.8992, 0.6819, 0.9644], ["O", 0.9765, 0.0567, 0.7079], ["O", 0.1758, 0.75, 0.9062], ["Sm", 0.3485, 0.7671, 0.8568], ["Ta", 0.3139, 0.8121, 0.6727], ["Ta", 0.2759, 0.5455, 0.7841], ["O", 0.1357, 0.3544, 0.6513], ["Sm", 0.0326, 0.7734, 0.8711], ["O", 0.0233, 0.9373, 0.9002], ["Ta", 0.4247, 0.3615, 0.8113], ["Ta", 0.2416, 0.396, 0.8644], ["O", 0.5196, 0.0388, 0.9581], ["O", 0.1792, 0.8345, 0.6517], ["O", 0.1439, 0.5906, 0.7646], ["O", 0.8763, 0.1286, 0.9018], ["O", 0.4407, 0.9346, 0.7491], ["O", 0.5108, 0.6996, 0.8475]]}, "definitions": "The barrier for holes is the channel's valence edge less the insulator's, and that for electrons is the insulator's conduction edge less the channel's. By our own rule, the glass's valence edge passes over one filled level for every 20 anions, which in oxides usually puts it 0.2 to 0.7 eV under the highest, and with nitrogen can put it further. Its conduction edge passes over up to as many empty levels that are spread over fewer than ten atoms.", "notes_on_the_results": {"known_limit": "Against 12 measured cases on GaN and SiC, ten of this method's conduction edges were within about 0.8 eV, as often high as low. MgO's was about 3 eV too low, and that of an oxide of Al and Ti 1.5 eV too high. So a change in the barrier for electrons between insulators was no better than predicting none. Where our DFT code holds a lanthanide's 4f shell in the core, it uses pslibrary's PAW files with an added f projector. That projector was set by agreement with VASP, so a repeat in VASP isn't wholly independent. "}, "run_times": ["r²SCAN and HSE06 on the channel's crystal in our DFT code (4 atoms): 11 s on 16 vCPUs (Intel Xeon).", "melt, quench and vibrations of the glass with PET-MAD, 6 runs (96 atoms): 1,898 to 2,671 s each on 4 vCPUs (AMD EPYC, Intel Xeon).", "r²SCAN relaxation of the glass in our DFT code, 6 runs (96 atoms): 141 to 667 s each on 16 vCPUs (AMD EPYC, Intel Xeon).", "levels of the glass in our DFT code, once with HSE06 and twice with dielectric-dependent PBE0, 6 runs (96 atoms): 195 to 432 s each on 16 vCPUs (AMD EPYC, Intel Xeon).", "melt and quench of the insulator on the channel with PET-MAD, 10 runs (279 atoms): 646 to 1,479 s each on 16 vCPUs (AMD EPYC, Intel Xeon).", "r²SCAN relaxation of the stack in our DFT code, 10 runs (369 atoms): 610 to 1,834 s each on 16 vCPUs (AMD EPYC, Intel Xeon)."]}